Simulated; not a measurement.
{"formula": "Ag3PdF8", "space_group": "C222", "property": "plasma frequency and Fermi velocity", "method": {"name": "r²SCAN", "program": "The DFT code and BoltzTraP2 26.3.1", "known_error": "In our tests on 28 metals, its plasma frequencies missed the measured ones by 13% in the median and were mostly too high, most of all in the magnets Fe and FeSn, at 1.7 and 2.6 times the measured."}, "notes": ["BoltzTraP2 interpolated the bands from 496 irreducible k-points. The sums over the Fermi surface are at 300 K, without spin–orbit coupling. The plasma frequency is Drude's, unscreened. All electrons are taken to have one mean free path λ, which isn't calculated. Correlations that make electrons heavier are left out.", "These are the figures of the magnetic order that is given, and can change much with that order.", "The remaining notes are on the crystal's structure and ground state.", "Without a U, r²SCAN can turn an insulating oxide or halide with moments into a metal.", "r²SCAN can give a metal moments that are too large, or that the real one lacks, and can choose the wrong order."], "caution": "The crystal's structure or ground state is in some doubt; see the notes after the results.", "values": {"plasma_frequency_eV": 0.66, "rms_fermi_velocity_1e5_m_per_s": 0.73, "resistivity_times_mean_free_path_1e-16_ohm_m2": 114, "lowest_plasma_frequency_eV": 0.29, "highest_plasma_frequency_eV": 0.82, "resistivity_times_mean_free_path_along_best_axis_1e-16_ohm_m2": 89.0, "resistivity_times_mean_free_path_along_worst_axis_1e-16_ohm_m2": 257, "spin_polarisation_of_current_percent": -77}, "structure": {"cell": {"a": 5.573, "b": 10.806, "c": 6.856}, "sites": [["Ag", "2a", 0, 0, 0], ["Ag", "4k", 0.25, 0.25, 0.7568], ["Pd", "2d", 0, 0, 0.5], ["F", "4g", 0, 0.1956, 0], ["F", "4h", 0, 0.1795, 0.5], ["F", "8l", 0.2352, 0.0055, 0.7044]], "relaxed_in": "r²SCAN", "starting_structure": "a calculated one from the Alexandria database"}, "ground_state": {"method": "r²SCAN", "program": "dft", "energy_above_hull_meV_per_atom": 83, "magnetic_order": "ferromagnetic", "kind_of_order_is_decided_in_this_method": false}, "notes_on_the_results": {"notes": ["The plasma frequency is 0.82 eV along c, 0.74 along a and 0.29 along b, with a root mean square of 0.66.", "The resistivity times λ is 89.0 × 10⁻¹⁶ Ω m² along a, 89.8 along c and 257 along b, with a harmonic mean of 114.", "The mean plasma frequency is 0.22 eV for the majority spin and 0.62 eV for the minority spin, which add in squares. In these sums the two spins have 0.03 and 0.51 states per eV and atom, with root-mean-square velocities of 1.05 and 0.70 × 10⁵ m/s. With one relaxation time, the current's spin polarisation is 77%, in favour of the minority spin.", "The remaining notes are on the crystal's structure and ground state.", "The crystal lies 83 meV per atom above another structure of this formula, one built by analogy with a form of CeAg₃F₈, in space group R-3m.", "The magnetic order is undecided, since the lowest states are too close to rank with confidence."]}, "run_times": {"this_property": ["r²SCAN single point with band energies, 5 runs (12 atoms, 480 k-points, spin-polarised): from 35 s (bands at 90 k-points) to 81 s (bands at 320 k-points) on 16 vCPUs (AMD EPYC), summing to 4.6 min.", "BoltzTraP2, band interpolation and Boltzmann transport, 3 runs (12 atoms, 4 bands): from 2 s (90 irreducible k-points) to 2 s (496 irreducible k-points) on 4 vCPUs (AMD EPYC), summing to 6 s.", "Together these used 74 vCPU-minutes."]}}